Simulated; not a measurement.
{"formula": "Ba2Cu2CrF12", "space_group": "P-1", "property": "relaxed structure and formation energy", "method": {"name": "r²SCAN+U (U = 1 eV on Cr)", "program": "dft", "known_error": "On oxides and halides with a U in our tests, it missed measured formation enthalpies by 0.03 eV per atom and volumes by 1% on average. Its competing phases and elements may have used one too. Put on one zero, their energies agreed within 0.13 meV per atom in nine of ten, but about one magnetic run in fifty ended in another state."}, "notes": ["A learned potential took the relaxation's first steps, and DFT finished it. No distortion of lower symmetry was looked for, except any that an order of spins or orbitals brings, so the crystal may be unstable against one.", "The hull is built from a list of measured and predicted phases of these elements, in the same method. Most of those were relaxed by a learned potential and then loosely by DFT, which in a few left the potential's cell as it was.", "The energies of the metals with a U, and of O₂, F₂ and Cl₂, each have a shift that is fitted to measured formation enthalpies.", "In our tests on fluorides of Cr and Co, the method favoured the metal's higher valence by about 0.2 eV per metal atom, which bears on the energy above the hull.", "A label such as F1 counts that element's sites, in the structure's order.", "The formation energy is relative to bcc Ba, fcc Cu, Cr's fitted energy and F₂'s fitted energy.", "Our list of phases has no other structure of this formula, so none was compared.", "Its gap is called direct or indirect in the zone of the magnetic cell, which is twice as large as the crystal's primitive cell and folds its bands.", "r²SCAN+U can choose the wrong magnetic order, or give one to a crystal that really has none."], "caution": "Some of these results are doubtful; see the notes after them.", "structure": {"cell": {"a": 5.265, "b": 6.891, "c": 7.348, "alpha": 64.54, "beta": 70.34, "gamma": 73.69}, "sites": [["Ba", "2i", 0.2065, 0.2952, 0.2677], ["Cu", "2i", 0.4455, 0.7242, 0.3312], ["Cr", "1a", 0, 0, 0], ["F", "2i", 0.04, 0.7177, 0.0052], ["F", "2i", 0.0936, 0.8909, 0.2602], ["F", "2i", 0.2524, 0.4677, 0.5422], ["F", "2i", 0.3284, 0.8466, 0.5342], ["F", "2i", 0.3723, 0.0158, 0.8531], ["F", "2i", 0.4717, 0.4032, 0.8623]], "relaxed_in": "r²SCAN+U (U = 1 eV on Cr)", "before_relaxation": {"source": "a guess, made by putting other elements into another crystal's structure, and relaxing or resizing it with learned potentials", "space_group": "P-1", "cell": {"a": 5.268, "b": 6.85, "c": 7.344, "alpha": 64.68, "beta": 70.49, "gamma": 73.56}, "sites": [["Ba", "2i", 0.2072, 0.2954, 0.2675], ["Cu", "2i", 0.4492, 0.7203, 0.3341], ["Cr", "1a", 0, 0, 0], ["F", "2i", 0.0401, 0.715, 0.0101], ["F", "2i", 0.0997, 0.8964, 0.2552], ["F", "2i", 0.2433, 0.465, 0.5422], ["F", "2i", 0.328, 0.8451, 0.537], ["F", "2i", 0.3693, 0.0135, 0.8527], ["F", "2i", 0.4656, 0.4076, 0.8606]]}}, "values": {"formation_energy_eV_per_atom": -3.002, "energy_above_hull_meV_per_atom": 0, "band_gap_eV": 0.06, "gap_is_direct": false, "least_direct_gap_eV": 0.12, "density_g_per_cm3": 5.06, "volume_Å3_per_atom": 13.16, "magnetic_order": "antiferromagnetic", "kind_of_order_is_decided_in_this_method": true, "net_moment_μB_per_formula_unit": 0.0, "dimensions_of_bonding": 3, "is_polar": false, "nearest_neighbours_Å": {"Cu–F": 1.85, "Cr–F": 1.88, "Ba–F": 2.69}, "neighbours": {"Ba": "12 F at 2.69 to 3.13 Å [BaF₁₂ anticuboctahedron]", "Cu": "6 F at 1.85 to 2.04 Å [CuF₆ octahedron, uneven bonds, angles 80 to 99°]", "Cr": "6 F (2 at 1.88, 2 at 1.90 and 2 at 1.91 Å) [CrF₆ octahedron]", "F1": "1 Cr at 1.88 Å and 2 Ba at 2.77 and 2.80 Å", "F2": "1 Cr at 1.91 Å, 1 Cu at 1.99 Å (Cr–F–Cu 129°) and 2 Ba at 3.03 and 3.13 Å", "F3": "2 Cu at 1.98 and 2.04 Å (100° apart) and 2 Ba at 2.82 and 2.84 Å", "F4": "1 Cu at 1.87 Å and 3 Ba (1 at 2.89, 1 at 2.93 and 1 at 2.98 Å)", "F5": "1 Cr at 1.90 Å, 1 Cu at 1.99 Å (Cr–F–Cu 130°) and 1 Ba at 2.82 Å", "F6": "1 Cu at 1.85 Å and 2 Ba at 2.69 and 2.70 Å"}, "shortest_distances_of_other_pairs_Å": {"Cu–Cu": 3.07, "Cu–Cr": 3.52, "Ba–Cu": 3.65, "Ba–Cr": 3.91}, "lowest_mixture_of_other_formulas": [{"formula": "Ba2Cu3F12", "space_group": "P-1", "share_of_atoms": 0.5, "formation_energy_eV_per_atom": -2.687, "structure_is_by_analogy": true}, {"formula": "BaCrF5", "space_group": "P2_12_12_1", "share_of_atoms": 0.412, "formation_energy_eV_per_atom": -3.615, "structure_is_from": "the Materials Project"}, {"formula": "CuF2", "space_group": "P2_1/c", "share_of_atoms": 0.088, "formation_energy_eV_per_atom": -1.847, "structure_is_from": "the Materials Project"}], "energy_above_that_mixture_meV_per_atom": -7}, "notes_on_the_results": {"notes": ["Through its 12 F, Ba shares faces with 1 Ba and 2 Cu, edges with 4 Ba, 2 Cu and 1 Cr, and corners with 2 Ba, 2 Cu and 3 Cr. Through its 6 F, Cu shares faces with 2 Ba, edges with 2 Ba and 1 Cu, and corners with 2 Ba and 2 Cr. Through its 6 F, Cr shares edges with 2 Ba, and corners with 6 Ba and 4 Cu.", "The relaxed crystal is itself among the listed phases, one built by analogy with a form of Ba₂Cu₂VF₁₂.", "Occupations of the d shells' natural orbitals, out of 1 for each spin, with U = 1 eV on Cr: Cr, majority 0.97, 0.94, 0.91, 0.26, 0.24 and minority 0.22, 0.20, 0.10 × 2, 0.09.", "The electrons with a U may settle in several states, and this is the lowest that a search found in this cell.", "The crystal has moments on Cu, which has no U, and in our tests on such compounds so narrow a gap in r²SCAN+U was typically a seventh of HSE06's."]}, "run_times": {"relaxation_and_ground_state": ["The learned potential PET-OMat, first guess at the structure, which DFT may not use (17 atoms): 11 s on 4 vCPUs (AMD EPYC).", "r²SCAN+U single point, 28 runs: from 10 s (17 atoms, 45 k-points, spin-polarised) to 2.0 min (34 atoms, 240 k-points, spin-polarised) on 16 vCPUs (AMD EPYC), summing to 13 min.", "r²SCAN+U search for the lowest filling of the orbitals, 2 runs (spin-polarised, light settings): 46 s (34 atoms, 6 k-points) and 51 s (17 atoms, 12 k-points) on 4 vCPUs (AMD EPYC).", "r²SCAN+U relaxation, 6 runs (spin-polarised): from 22 s (17 atoms, 96 k-points, 7 steps) to 97 s (34 atoms, 105 k-points, 9 steps) on 16 vCPUs (AMD EPYC), summing to 5.3 min.", "r²SCAN+U single point with band energies, 3 runs (34 atoms, 240 k-points, spin-polarised): from 2.2 min (bands at 30 k-points) to 3.4 min (bands at 299 k-points) on 16 vCPUs (AMD EPYC), summing to 8.0 min.", "Together these used 7.2 vCPU-hours."]}}